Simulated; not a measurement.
{"material": "amorphous SiO₂/largely crystalline HfO₂ with an oxide layer of 50% Hg and 50% Yb", "family": "dipole layers between amorphous silica and largely crystalline hafnia", "design": {"dopant": "Yb", "codopant": "Hg", "share": 50}, "added_cations_1e14_per_cm2": {"Hg": 3.63, "Yb": 3.63}, "method": "Learned potentials made this structure. NEP89 quenched the two films, and PET-MAD relaxed them, and then, with every mass set to 25 u, melted the middle of the stack at 5000 K, held it at 3200 K for 4.5 ps, cooled it to 1400 K in 9 ps and then to 100 K, and relaxed it. r²SCAN in VASP at 420 eV (PAW, Γ point, dipole correction) then relaxed it for up to 12 steps, towards 0.12 eV/Å. Atoms tagged 0 stayed where the potentials put them, and those tagged 2 moved as one body. A threshold shift is the vacuum step of a blank, which is the same stack with a layer of HfO₂, less this stack's. The learned potential is poor for open 4f shells, so it melted Lu in place of Yb, and only the DFT relaxation tells the two apart. There Yb is trivalent, with its 4f electrons held in the core, so their levels are left out of the gap. Our DFT code has no PAW file of Eu, Gd or Yb with 4f in the core, so VASP calculated these cells. The undoped ones are our DFT code's.", "check_against_measurements": "This method missed its check: for six elements, differences between mean shifts were 0.32 V off, where 0.25 was allowed and predicting no change gives 0.44. That supports a large change's direction, and not its size. The other quantities are unchecked. No measured shift was compared for Hg. No measured shift was compared for Yb.", "limits": "There is no silicon channel, gate metal or fixed charge, and the layer was put at the interface by hand. The potentials have no explicit long-range electrostatics. PET-MAD's energies favour large dipoles more than r²SCAN's do, so it probably exaggerates differences between layers. The slab's free faces can set its gap. The melt's height is fixed by an assumed volume for each oxide, which the added thickness mostly repeats.", "note": "This is one small glass. Its step scatters from glass to glass by 0.6 to 1.2 V, depending on the layer, so only the mean of many is a prediction. A state's shares are of its weight inside VASP's PAW spheres, and another division would give other shares.", "zero_of_the_shifts": "The blank only adds HfO₂ to HfO₂, which should shift nothing, yet its vacuum step lies 0.26 ± 0.05 V from that of the stack with no layer, for an unknown cause. So the zero of these shifts is unsure by about that much, and those from the blank were mostly more negative than the measured ones.", "left_out_of_the_mean_because": "the gap was under 0.2 eV", "r2SCAN": {"vacuum_step_hafnia_less_silica_eV": -0.899, "slab_gap_eV": 0.029, "highest_filled_state_shares": {"Si": 0.0, "O": 0.93, "Hf": 0.05, "Yb": 0.02, "Hg": 0.0}, "lowest_empty_state_shares": {"Si": 0.0, "O": 0.92, "Hf": 0.06, "Yb": 0.03, "Hg": 0.0}, "threshold_shift_V": -0.794, "largest_force_left_eV_per_angstrom": 0.596, "dopants": {"Hg": {"effective_coordination_number": 2.32, "oxygen_bond_angstrom": 2.259, "share_of_its_oxygens_on_Si": 0.56, "share_of_its_oxygens_on_Hf": 0.44}, "Yb": {"effective_coordination_number": 5.26, "oxygen_bond_angstrom": 2.201, "share_of_its_oxygens_on_Si": 0.37, "share_of_its_oxygens_on_Hf": 0.79}}, "Si_O_Si_bridges": 41, "oxygens_on_one_Si": 14, "O_O_bonds": 0}, "structure_from_the_learned_potentials": {"cell_angstrom": [10.5, 10.5, 29.0], "elements": "Si O O O O O Si O O O O O Si Si O Si O O O Si O O O Si O Si Si Si O O Si Si O Si Si Si O O O Si Si O Si O O Si O O O O O Si O Si O O O O Si O Si O Si O O O O O O O O O O O O O O O Hf Hf O O O O O Hf Hf Hf Hf O O O O O O O Hf O Hf Hf O Hf O Hf Hf O O O O O Hf O O O O O O Hf O O O Hf O O Hf Hf O Hf O O Hf O Hf Hf O Hf O O O O O O Hf Hf Yb O O O O O O O O Hg Yb O Yb Hg Hg Hg O Yb", "tags": "110111110011111110000100100001110110001000001000001010101010001011100111111222121221212111212211212222212221112112122112121111122212212211122211111111111111111111", "positions_angstrom": [[10.112, 2.775, 11.383], [1.833, 5.356, 16.07], [5.498, 1.942, 7.802], [5.309, 8.515, 11.868], [8.645, 2.248, 11.921], [3.62, 7.866, 9.878], [2.487, 6.77, 9.495], [7.32, 4.679, 16.126], [8.62, 5.064, 6.702], [3.021, 6.167, 8.008], [3.856, 1.254, 12.53], [7.265, 4.223, 10.881], [4.826, 8.782, 10.372], [7.139, 2.924, 11.853], [5.749, 6.296, 13.073], [7.182, 8.197, 17.857], [3.17, 7.346, 12.798], [2.45, 4.68, 5.799], [6.457, 4.384, 8.031], [3.416, 8.642, 6.263], [3.221, 0.674, 7.442], [8.32, 5.908, 9.21], [1.993, 8.897, 7.059], [6.089, 3.212, 6.979], [9.459, 4.393, 13.662], [8.752, 9.887, 7.324], [2.376, 6.126, 6.493], [6.188, 8.374, 7.814], [5.011, 3.895, 5.976], [3.773, 2.058, 9.922], [2.176, 6.089, 12.526], [4.574, 1.272, 11.1], [9.232, 0.253, 6.024], [8.56, 5.159, 10.625], [9.554, 5.928, 13.246], [0.744, 7.982, 7.585], [3.233, 3.182, 7.794], [9.786, 8.64, 7.496], [1.084, 7.529, 9.12], [7.53, 5.58, 7.818], [8.826, 3.444, 6.603], [0.48, 1.343, 7.642], [0.002, 1.269, 6.082], [3.533, 9.895, 5.232], [2.222, 5.888, 10.861], [3.462, 3.5, 6.195], [7.404, 2.807, 6.132], [4.726, 8.61, 7.196], [8.807, 0.345, 8.643], [3.287, 2.171, 5.288], [0.606, 6.951, 17.767], [3.953, 1.818, 8.343], [0.922, 2.727, 12.265], [2.821, 0.724, 5.835], [2.685, 4.913, 13.519], [9.991, 2.781, 5.675], [6.11, 1.831, 11.198], [9.069, 2.975, 8.145], [4.774, 7.55, 13.104], [6.768, 6.92, 7.396], [9.789, 1.638, 8.702], [0.836, 6.633, 6.655], [3.107, 4.812, 15.156], [7.237, 9.408, 7.15], [4.573, 10.346, 10.281], [10.419, 1.76, 10.142], [9.892, 4.243, 10.681], [3.229, 7.18, 5.582], [1.272, 0.677, 5.321], [8.797, 6.281, 11.796], [6.714, 3.331, 13.329], [6.157, 8.485, 9.44], [8.89, 6.815, 14.428], [9.32, 4.13, 17.859], [9.046, 1.923, 20.1], [9.987, 5.365, 23.718], [1.93, 5.371, 23.758], [7.498, 3.623, 21.95], [4.504, 0.151, 19.314], [0.782, 0.116, 23.338], [8.754, 8.809, 20.132], [10.025, 3.615, 21.761], [1.931, 8.865, 23.758], [8.358, 7.051, 18.061], [4.732, 5.377, 23.699], [2.057, 5.352, 18.286], [3.363, 8.87, 22.223], [10.12, 3.665, 19.584], [4.835, 3.777, 19.557], [3.649, 8.906, 20.091], [4.733, 1.876, 23.701], [3.407, 6.945, 18.073], [10.024, 7.117, 21.762], [4.773, 7.122, 21.741], [2.207, 8.37, 16.02], [1.303, 3.292, 18.441], [8.615, 5.373, 22.246], [8.699, 1.491, 17.392], [8.615, 1.873, 22.245], [0.783, 7.118, 23.34], [7.5, 7.125, 21.95], [6.023, 0.125, 23.333], [4.732, 8.874, 23.697], [10.068, 0.396, 16.353], [0.784, 3.617, 23.34], [2.244, 0.117, 21.94], [4.772, 3.62, 21.745], [2.518, 0.544, 18.569], [0.763, 5.403, 19.82], [5.966, 5.559, 19.325], [6.025, 3.624, 23.332], [3.948, 1.993, 20.122], [6.566, 0.539, 19.245], [7.172, 5.375, 23.762], [3.661, 4.004, 17.97], [2.247, 3.62, 21.943], [9.988, 8.873, 23.717], [4.114, 7.942, 16.283], [10.444, 10.135, 18.184], [1.934, 1.866, 23.757], [1.354, 1.35, 16.078], [6.025, 7.125, 23.33], [8.727, 5.262, 20.086], [4.981, 8.382, 14.47], [4.705, 7.125, 19.651], [6.66, 1.563, 17.5], [9.333, 1.3, 14.647], [3.364, 1.87, 22.226], [7.175, 1.876, 23.768], [7.496, 0.126, 21.951], [7.636, 5.063, 18.132], [7.172, 8.876, 23.763], [3.363, 5.372, 22.225], [8.769, 0.088, 19.238], [2.244, 7.12, 21.938], [8.614, 8.876, 22.244], [10.092, 9.18, 15.347], [4.656, 1.512, 17.598], [6.569, 3.282, 18.522], [4.771, 0.123, 21.744], [9.992, 1.867, 23.714], [10.023, 0.113, 21.758], [10.045, 7.148, 19.6], [2.715, 2.177, 17.436], [0.47, 7.238, 15.7], [6.265, 7.488, 16.687], [3.502, 5.356, 20.116], [7.809, 9.632, 17.473], [0.651, 6.47, 13.087], [3.253, 3.204, 15.437], [4.303, 9.392, 17.572], [6.22, 8.289, 19.158], [0.982, 8.336, 19.974], [1.316, 2.19, 14.148], [8.179, 3.098, 14.845], [4.337, 5.844, 15.476], [1.959, 8.999, 18.325], [5.021, 1.59, 14.183], [8.999, 9.869, 13.553], [7.864, 8.888, 11.478], [6.547, 1.68, 15.498], [6.676, 6.283, 14.958]]}, "structure_after_r2SCAN": {"cell_angstrom": [10.5, 10.5, 29.0], "elements": "Si O O O O O Si O O O O O Si Si O Si O O O Si O O O Si O Si Si Si O O Si Si O Si Si Si O O O Si Si O Si O O Si O O O O O Si O Si O O O O Si O Si O Si O O O O O O O O O O O O O O O Hf Hf O O O O O Hf Hf Hf Hf O O O O O O O Hf O Hf Hf O Hf O Hf Hf O O O O O Hf O O O O O O Hf O O O Hf O O Hf Hf O Hf O O Hf O Hf Hf O Hf O O O O O O Hf Hf Yb O O O O O O O O Hg Yb O Yb Hg Hg Hg O Yb", "tags": "110111110011111110000100100001110110001000001000001010101010001011100111111222121221212111212211212222212221112112122112121111122212212211122211111111111111111111", "positions_angstrom": [[10.14, 2.748, 11.372], [1.88, 5.211, 15.976], [5.498, 1.942, 7.802], [5.259, 8.585, 11.855], [8.662, 2.249, 11.948], [3.613, 7.874, 9.878], [2.495, 6.769, 9.479], [7.353, 4.509, 15.986], [8.62, 5.064, 6.702], [3.021, 6.167, 8.008], [3.879, 1.161, 12.496], [7.291, 4.186, 10.826], [4.828, 8.797, 10.333], [7.155, 2.932, 11.845], [5.799, 6.279, 12.892], [7.228, 7.978, 17.708], [3.193, 7.257, 12.782], [2.45, 4.68, 5.799], [6.457, 4.384, 8.031], [3.416, 8.642, 6.263], [3.221, 0.674, 7.442], [8.343, 5.913, 9.197], [1.993, 8.897, 7.059], [6.089, 3.212, 6.979], [9.548, 4.287, 13.577], [8.752, 9.887, 7.324], [2.376, 6.126, 6.493], [6.188, 8.374, 7.814], [5.011, 3.895, 5.976], [3.793, 2.076, 9.927], [2.222, 5.996, 12.466], [4.601, 1.252, 11.063], [9.232, 0.253, 6.024], [8.594, 5.108, 10.571], [9.613, 5.829, 13.193], [0.744, 7.982, 7.585], [3.233, 3.182, 7.794], [9.786, 8.64, 7.496], [1.088, 7.53, 9.122], [7.53, 5.58, 7.818], [8.826, 3.444, 6.603], [0.48, 1.343, 7.642], [0.002, 1.269, 6.082], [3.533, 9.895, 5.232], [2.246, 5.839, 10.818], [3.462, 3.5, 6.195], [7.404, 2.807, 6.132], [4.726, 8.61, 7.196], [8.807, 0.345, 8.643], [3.287, 2.171, 5.288], [0.642, 6.831, 17.685], [3.953, 1.818, 8.343], [0.973, 2.727, 12.222], [2.821, 0.724, 5.835], [2.73, 4.789, 13.426], [9.991, 2.781, 5.675], [6.126, 1.822, 11.24], [9.069, 2.975, 8.145], [4.799, 7.51, 12.998], [6.768, 6.92, 7.396], [9.789, 1.638, 8.702], [0.836, 6.633, 6.655], [3.138, 4.664, 15.041], [7.237, 9.408, 7.15], [4.624, 10.365, 10.182], [10.405, 1.706, 10.154], [9.924, 4.195, 10.631], [3.229, 7.18, 5.582], [1.272, 0.677, 5.321], [8.846, 6.203, 11.769], [6.776, 3.402, 13.329], [6.166, 8.444, 9.439], [8.914, 6.66, 14.396], [9.337, 3.88, 17.686], [9.068, 1.727, 19.918], [9.974, 5.148, 23.51], [1.917, 5.154, 23.549], [7.485, 3.406, 21.741], [4.599, -0.066, 19.198], [0.769, -0.101, 23.13], [8.793, 8.551, 19.929], [10.011, 3.398, 21.552], [1.918, 8.648, 23.549], [8.371, 6.801, 17.946], [4.719, 5.16, 23.491], [2.11, 5.148, 18.131], [3.349, 8.653, 22.015], [10.162, 3.43, 19.396], [4.872, 3.58, 19.396], [3.632, 8.681, 19.903], [4.72, 1.66, 23.493], [3.428, 6.755, 17.927], [10.011, 6.9, 21.553], [4.76, 6.905, 21.532], [2.285, 8.218, 15.95], [1.364, 3.055, 18.292], [8.602, 5.156, 22.037], [8.774, 1.215, 17.321], [8.602, 1.656, 22.037], [0.769, 6.901, 23.132], [7.487, 6.908, 21.742], [6.01, -0.092, 23.124], [4.719, 8.657, 23.489], [10.185, 0.193, 16.242], [0.771, 3.4, 23.132], [2.231, -0.1, 21.731], [4.759, 3.403, 21.536], [2.674, 0.268, 18.314], [0.781, 5.193, 19.624], [5.973, 5.357, 19.122], [6.012, 3.407, 23.124], [3.932, 1.786, 19.9], [6.627, 0.316, 19.08], [7.159, 5.158, 23.554], [3.713, 3.824, 17.81], [2.234, 3.403, 21.734], [9.974, 8.656, 23.509], [4.176, 7.725, 16.134], [10.55, 9.919, 18.077], [1.921, 1.649, 23.549], [1.468, 1.129, 15.965], [6.012, 6.908, 23.121], [8.76, 5.068, 19.892], [5.021, 8.259, 14.414], [4.728, 6.904, 19.484], [6.734, 1.35, 17.372], [9.45, 1.201, 14.599], [3.35, 1.653, 22.017], [7.162, 1.659, 23.559], [7.483, -0.091, 21.743], [7.645, 4.815, 17.954], [7.159, 8.659, 23.555], [3.35, 5.155, 22.017], [8.835, -0.112, 19.084], [2.231, 6.903, 21.73], [8.601, 8.659, 22.035], [10.174, 9.04, 15.212], [4.737, 1.319, 17.449], [6.606, 3.064, 18.395], [4.758, -0.094, 21.536], [9.979, 1.65, 23.505], [10.01, -0.104, 21.55], [9.986, 6.842, 19.418], [2.82, 2.023, 17.257], [0.495, 7.13, 15.585], [6.303, 7.254, 16.559], [3.516, 5.152, 19.928], [7.896, 9.389, 17.352], [0.703, 6.374, 13.071], [3.299, 3.06, 15.345], [4.44, 9.178, 17.469], [6.244, 8.111, 19.017], [0.892, 8.214, 19.94], [1.436, 1.969, 14.018], [8.308, 2.995, 14.758], [4.38, 5.698, 15.347], [1.993, 8.75, 18.213], [5.143, 1.431, 14.09], [8.996, 9.992, 13.372], [7.918, 8.636, 11.438], [6.714, 1.516, 15.372], [6.653, 6.075, 14.782]]}, "run_times": ["melt and quench of 2 cells with the learned potential PET-MAD, 64 runs (162 atoms): 2,066 to 5,110 s each on 4 vCPUs (AMD EPYC, Intel Xeon).", "r²SCAN relaxation in VASP, 114 runs (162 atoms): 1,235 to 19,064 s each on 16 vCPUs (AMD EPYC, Intel Xeon).", "HSE06 single point in VASP, 3 runs (162 atoms): 1,603 to 1,974 s each on 16 vCPUs (AMD EPYC)."]}